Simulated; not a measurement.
{"molecule": "Cu(CO)3", "what": "The cross section and rate for the ionisation of tricarbonylcopper by electrons, with its polarisability, in the gas", "formula": "C3CuO3", "ligands": {"CO": "carbonyl"}, "about": "Each species is calculated as one molecule in vacuum, in its lowest form found. Molecules are chosen to fill series, and some have never been made.", "series": ["The ions of M(CO)3, in the gas", "The ions of Cu(CO)ₙ, in the gas"], "method": {"structure": "The lowest form found of the neutral, a doublet, from starts that the learned potential OrbMol-v2 proposed. It was relaxed in ωB97X-D3(BJ), in PySCF.", "cross_section": "The binary-encounter-Bethe (BEB) model of Kim and Rudd (Phys. Rev. A 50, 3954), a formula with no fitted constant, on the binding and kinetic energies of Hartree–Fock orbitals from PySCF 2.15.1. Those are in def2-TZVP. The level with the largest share (99%) of the orbital that ωB97X-D3(BJ)'s ion lacks is moved to ωB97M-V's vertical ionisation energy, as is any that lies above that, and the others keep Hartree–Fock's energies, which are often too deep. The rates depend strongly on those levels, so they're rougher than the peak. It's the total over all the ions that a collision gives, but leaves out excitation followed by autoionisation. Orbitals of like energies are listed together. Atoms beyond Ne have that basis uncontracted, and SBKJC core potentials, after Huo and Kim (Chem. Phys. Lett. 319, 576). Ionisation from those cores is left out.", "on_G₀W₀'s_levels": "The same sum, on ωB97X-D3(BJ)'s orbitals in that basis, with their binding energies from PySCF's G₀W₀ (density-fitted, by analytic continuation), and with no level moved. Each estimates a band of the photoelectron spectrum, without spin–orbit coupling, though beyond about 20 eV a real band often breaks up into satellites. Levels that DFT puts deeper than 40 eV only keep DFT's energies, and are marked so. A level's make-up is Löwdin's, in the free atoms' orbitals. Each spin has levels of its own, which only roughly stand for the ion's multiplets.", "dipole_and_polarisability": "ωB97M-V without its VV10 term, in PySCF, with all electrons in x2c-TZVPPall and diffuse functions. The polarisability is the electronic part alone, from the dipole in small static fields."}, "checks_against_measurements": ["On 1 measured peak cross section of a transition metal's compound, BEB on Hartree–Fock's levels is off by 0.30 Å² (2.0%), but that is too few to judge. BEB on G₀W₀'s levels is off by 9.7%.", "The rates, and the cross sections away from the peak, aren't checked.", "On 23 measured first photoelectron bands of transition metals' compounds (mostly closed shells), G₀W₀ is off by a mean of 0.25 eV (2.6%) and at most 0.7 eV, which passes the limit of 5% that was set beforehand. Their deeper levels aren't checked.", "On 16 measured polarisabilities (of hydrides, halides, three metallocenes and OsO4), ωB97M-V is off by a mean of 0.31 Å³ (3.6%), which passes the limit of 6% that was set beforehand, as do its trends. It had no case like this one, so this counts as unchecked."], "vertical_ionisation_energy_eV": {"ωB97M-V": 6.04, "PBE0-D3(BJ)": 6.43, "r²SCAN-D4": 6.68, "B2GP-PLYP-D3(BJ)": 6.12, "CCSD(T)": 5.93}, "Hartree–Fock_orbitals_[binding_eV,kinetic_eV,electrons]": [[5.4, 28.3, 1, "moved to the ionisation energy"], [13.2, 181.2, 4], [14.6, 233.3, 4], [15.3, 240.3, 2], [17.3, 52.6, 4], [17.3, 69.5, 2], [17.6, 53.7, 3], [18.2, 57.4, 2], [18.2, 60.5, 1], [18.2, 103.0, 2], [18.2, 114.9, 2], [19.0, 77.5, 1], [19.2, 63.8, 1], [22.1, 71.3, 5], [22.6, 65.7, 1], [41.3, 78.0, 6], [94.0, 137.8, 6], [142.7, 72.3, 2], [309.8, 436.2, 6], [562.4, 794.4, 6]], "BEB_cross_section_Å²": {"8 eV": 0.471, "10 eV": 0.892, "12 eV": 1.22, "15 eV": 1.65, "20 eV": 2.8, "30 eV": 5.72, "50 eV": 8.75, "70 eV": 9.92, "100 eV": 10.4, "200 eV": 9.33, "500 eV": 6.23, "1000 eV": 4.02}, "its_peak": {"eV": 103, "Å²": 10.4}, "BEB_rate_coefficient_for_Maxwellian_electrons_m³_per_s": {"kT = 2 eV": {"value": 1e-15, "with_the_methods'_highest_and_lowest_ionisation_energies": [6.3e-16, 1.1e-15]}, "kT = 3 eV": {"value": 3.9e-15, "with_the_methods'_highest_and_lowest_ionisation_energies": [2.8e-15, 4.1e-15]}, "kT = 5 eV": {"value": 1.5e-14, "with_the_methods'_highest_and_lowest_ionisation_energies": [1.2e-14, 1.6e-14]}, "kT = 10 eV": {"value": 6.3e-14, "with_the_methods'_highest_and_lowest_ionisation_energies": [5.7e-14, 6.4e-14]}}, "on_G₀W₀'s_levels": {"G₀W₀_levels_[binding_eV,kinetic_eV,electrons,make-up]": [[5.9, 35.9, 1, "62% C 2p, 26% O 2p"], [10.5, 194.7, 4, "63% Cu 3d"], [11.0, 242.9, 2, "89% Cu 3d"], [11.3, 248.9, 4, "94% Cu 3d"], [15.4, 83.9, 4, "25% C 2s, 25% C 2p"], [15.9, 56.4, 5, "68% O 2p, 29% C 2p"], [16.1, 66.3, 4, "59% O 2p, 28% C 2p"], [16.2, 58.7, 4, "59% O 2p, 28% C 2p"], [16.6, 61.5, 1, "39% O 2p, 24% C 2p"], [19.1, 72.6, 4, "54% O 2p, 20% C 2s"], [19.3, 62.6, 2, "36% O 2p, 28% C 2s"], [35.0, 79.1, 6, "58% O 2s"], [81.0, 137.7, 6, "99% Cu 3p", "DFT's"], [124.8, 72.2, 2, "98% Cu 3s", "DFT's"], [283.2, 435.4, 6, "99% C 1s", "DFT's"], [525.6, 793.7, 6, "100% O 1s", "DFT's"]], "BEB_cross_section_Å²": {"8 eV": 0.437, "10 eV": 0.808, "12 eV": 1.23, "15 eV": 1.93, "20 eV": 3.89, "30 eV": 7.53, "50 eV": 11.1, "70 eV": 12.4, "100 eV": 12.8, "200 eV": 11.4, "500 eV": 7.53, "1000 eV": 4.84}, "its_peak": {"eV": 98, "Å²": 12.8}, "BEB_rate_coefficient_for_Maxwellian_electrons_m³_per_s": {"kT = 2 eV": 1e-15, "kT = 3 eV": 4.2e-15, "kT = 5 eV": 1.8e-14, "kT = 10 eV": 8.1e-14}, "agreement": "Its first level, at 5.93 eV, is 2% below ωB97M-V's vertical ionisation energy. Its peak is 23% above that on Hartree–Fock's levels, and its rate at kT = 3 eV is 8% above theirs."}, "in_ωB97M-V": {"dipole_moment_D": 0.0, "mean_polarisability_Å³": 15.9}, "atoms_in_ωB97X-D3(BJ)_Å": "Cu 0.000 0.000 0.000; C 0.891 -1.072 -1.236; O 1.433 -1.726 -1.991; C -0.048 1.848 -0.226; O -0.078 2.976 -0.364; C -0.848 -0.782 1.464; O -1.366 -1.260 2.356", "run_times": ["ωB97X-D3(BJ) relaxations of a neutral species, with its vibrations, and its single points in four functionals and with spin–orbit coupling, and its ions at that structure, its Hartree–Fock orbitals and its dipole in small fields, in PySCF (7 atoms): 938 s on 8 vCPUs (AMD EPYC).", "ωB97X-D3(BJ) single points of a neutral and its cation, with the neutral's Hartree–Fock orbitals and G0W0 levels, in PySCF (7 atoms): 159 s on 4 vCPUs (Intel Xeon)."]}